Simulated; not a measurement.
{"formula": "YAcO2Se", "space_group": "P4mm", "property": "Bader charges", "method": {"name": "r²SCAN, with Bader's analysis of the density", "program": "our DFT code", "known_error": "In our tests on over 100 crystals, our DFT code's and VASP's mean charges of an element differed by 0.01 e in the median, and by about 0.3 e at most, in perchlorates, where our DFT code's match a calculation with all the electrons."}, "notes": ["A Bader charge is not an oxidation state: in a salt it's usually smaller, and in an alloy it also counts how the atoms share the space.", "Our own script averages the atoms' charges, and gives any maximum of the density on a bond between two like atoms of a non-metal or metalloid to those atoms.", "The values leave out spin–orbit coupling.", "The remaining notes are on the crystal's structure and ground state.", "The gap in r²SCAN is typically 20 to 30% too narrow, by our tests.", "With spin–orbit coupling a gap in r²SCAN is usually too narrow, so it needn't be nearer the real one than the gap without."], "values": {"mean_charges_e": {"Y": 2.15, "Ac": 2.17, "O": -1.46, "Se": -1.41}, "mean_basin_volumes_Å3": {"Y": 14.8, "Ac": 23.2, "O": 16.6, "Se": 41.2}}, "structure": {"cell": {"a": 4.192, "c": 6.45}, "sites": [["Y", "1a", 0, 0, 0], ["Ac", "1b", 0.5, 0.5, 0.3406], ["O", "2c", 0.5, 0, 0.1194], ["Se", "1a", 0, 0, 0.5661]], "relaxed_in": "r²SCAN", "starting_structure": "a calculated one from the Alexandria database"}, "ground_state": {"method": "r²SCAN", "program": "our DFT code", "energy_above_hull_meV_per_atom": 18, "magnetic_order": "none"}, "run_times": {"this_property": ["Our DFT code, r²SCAN single point with Bader charges (5 atoms, 384 k-points): 26 s on 4 vCPUs (Intel Xeon)."]}}